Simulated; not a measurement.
{"formula": "TiVAu", "space_group": "P4/nmm", "property": "plasma frequency and Fermi velocity", "method": {"name": "r²SCAN", "program": "The DFT code and BoltzTraP2 26.3.1", "known_error": "In our tests on 28 metals, its plasma frequencies missed the measured ones by 13% in the median and were mostly too high, most of all in the magnets Fe and FeSn, at 1.7 and 2.6 times the measured."}, "notes": ["BoltzTraP2 interpolated the bands from 192 irreducible k-points. The sums over the Fermi surface are at 300 K, without spin–orbit coupling. The plasma frequency is Drude's, unscreened. All electrons are taken to have one mean free path λ, which isn't calculated. Correlations that make electrons heavier are left out.", "These are the figures of the magnetic order that is given, and can change much with that order.", "The remaining notes are on the crystal's structure and ground state.", "r²SCAN can give a metal moments that are too large, or that the real one lacks, and can choose the wrong order.", "r²SCAN's large moments on V made several metals' volumes over 5% too large in our tests."], "structure": {"origin_choice": 2, "cell": {"a": 3.314, "c": 8.826}, "sites": [["Ti", "2c", 0.25, 0.25, 0.2453], ["V", "2c", 0.25, 0.25, 0.9293], ["Au", "2c", 0.25, 0.25, 0.5967]], "relaxed_in": "r²SCAN", "starting_structure": "a calculated one from the Alexandria database"}, "values": {"plasma_frequency_eV": 1.88, "rms_fermi_velocity_1e5_m_per_s": 1.4, "resistivity_times_mean_free_path_1e-16_ohm_m2": 22.7, "lowest_plasma_frequency_eV": 1.84, "highest_plasma_frequency_eV": 1.96, "resistivity_times_mean_free_path_along_best_axis_1e-16_ohm_m2": 21.7, "resistivity_times_mean_free_path_along_worst_axis_1e-16_ohm_m2": 25.2}, "ground_state": {"method": "r²SCAN", "program": "dft", "energy_above_hull_meV_per_atom": 34, "magnetic_order": "antiferromagnetic"}, "notes_on_the_results": {"notes": ["The plasma frequency is 1.84 eV in the ab plane and 1.96 along c, with a root mean square of 1.88. On their own k-mesh, these sums have 1.11 states per eV and atom at the Fermi level.", "The resistivity times λ is 21.7 × 10⁻¹⁶ Ω m² in the ab plane and 25.2 along c, with a harmonic mean of 22.7."]}, "run_times": {"this_property": ["r²SCAN single point with band energies, 3 runs (6 atoms, 1,024 k-points, spin-polarised): from 20 s (bands at 84 k-points) to 35 s (bands at 320 k-points) on 16 vCPUs (AMD EPYC), summing to 75 s.", "BoltzTraP2, band interpolation and Boltzmann transport, 2 runs (6 atoms, 8 bands): 3 s (192 irreducible k-points) and 4 s (84 irreducible k-points) on 4 vCPUs (AMD EPYC).", "Together these used 20 vCPU-minutes."]}}